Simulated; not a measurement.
{"formula": "YMo16O44", "space_group": "P1", "property": "orbital make-up of the electronic states", "method": {"name": "r²SCAN+U (U = 2.7 eV on Mo), with Löwdin's projections of the states", "program": "our DFT code", "known_error": "In our tests on eleven compounds of Cr to Ni, VASP's U, which acts on other orbitals than our DFT code's, gave the d states 1 to 9 points more of the valence edge, in one made the lowest empty state another band's, and moved the d states' centre up by up to 0.4 eV and the anion's p down by up to 0.6 in the five where those were compared, while another choice of orbitals often changes a share by 10 to 60% of itself."}, "notes": ["Our DFT code projects the states on free atoms' orbitals, made orthogonal by Löwdin's method, and our own script averages over energy, so counts and shares are approximate.", "A shell's centre is the mean energy of the middle 80% of its filled states, over all its element's atoms, and its marks are the means around their 10% and 90% points. Its count includes its share of the bonds, so a formally empty shell has one too.", "What a shell has below the lowest energy that is counted, as in the 2s bands of N, O and F, is left out, so its count can be short.", "Energies are from the valence-band top, and states are counted down to −12 eV. A shell may have gaps between its marks, so its centre is a mean and needn't be a level. Weight in a distant band can pull a mark far out, and the centre too.", "The U lowers the filled states of the shell that it acts on and raises the empty ones, so these figures depend on its size.", "The shares of the highest filled and the lowest empty state are means over any states that are degenerate with them. Those within 0.3 eV can differ, since a flatter band nearby can outweigh that state.", "The rest of the states lies in shells that aren't named, such as most elements' outer s, or in no orbital, as between the atoms. Most metals' empty p shells aren't projected on, so their neighbours' counts and shares take in part of that weight.", "The d shell of Y is wide enough to take in part of the neighbours' states, so its weight in the filled states can be too high.", "The remaining notes are on the crystal's structure and ground state.", "The gap in r²SCAN+U may be too narrow, but a U on Mo or W can also open a gap in a crystal that is really a metal.", "r²SCAN+U can choose the wrong magnetic order, or give one to a crystal that really has none.", "With a U, an order of the d orbitals can distort a crystal far more than it really does."], "caution": "The crystal's structure or ground state is in some doubt; see the notes after the results.", "values": {"filled_shells": {"Y 4d": {"electrons_per_atom": 1.0, "centre_eV": -4.88, "lower_mark_eV": -6.3, "upper_mark_eV": -3.1}, "Mo 4d": {"electrons_per_atom": 3.5, "centre_eV": -5.27, "lower_mark_eV": -7.1, "upper_mark_eV": -1.3}, "O 2p": {"electrons_per_atom": 4.8, "centre_eV": -4.2, "lower_mark_eV": -6.6, "upper_mark_eV": -2.4}}, "shares_within_0.3_eV_of_the_valence_band_top_percent": {"Mo 4d": 62, "O 2p": 35, "the rest": 3}, "shares_within_0.3_eV_of_the_conduction_band_bottom_percent": {"Mo 4d": 70, "O 2p": 27, "the rest": 3}, "shares_of_the_highest_filled_state_percent": {"Mo 4d": 59, "O 2p": 38, "the rest": 3}, "shares_of_the_lowest_empty_state_percent": {"Mo 4d": 64, "O 2p": 32, "the rest": 4}, "other_spins_edge_below_the_valence_band_top_eV": 0.09, "other_spins_edge_above_the_conduction_band_bottom_eV": 0.07, "top_and_bottom_have_opposite_spins": false}, "structure": {"cell": {"a": 10.884, "b": 10.9, "c": 11.18, "alpha": 90.25, "beta": 118.83, "gamma": 119.95}, "sites": [["Y", "1a", 0, 0, 0], ["Mo", "1a", 0.1989, 0.3421, 0.625], ["Mo", "1a", 0.2303, 0.5761, 0.3822], ["Mo", "1a", 0.2544, 0.6285, 0.8704], ["Mo", "1a", 0.2725, 0.8376, 0.1505], ["Mo", "1a", 0.2786, 0.8586, 0.624], ["Mo", "1a", 0.2844, 0.1231, 0.8527], ["Mo", "1a", 0.2998, 0.1494, 0.4424], ["Mo", "1a", 0.313, 0.4349, 0.147], ["Mo", "1a", 0.6917, 0.57, 0.8525], ["Mo", "1a", 0.7057, 0.8534, 0.5582], ["Mo", "1a", 0.7222, 0.881, 0.1492], ["Mo", "1a", 0.7257, 0.1485, 0.3772], ["Mo", "1a", 0.7337, 0.163, 0.8497], ["Mo", "1a", 0.7545, 0.3763, 0.1284], ["Mo", "1a", 0.778, 0.4286, 0.6245], ["Mo", "1a", 0.8041, 0.655, 0.3771], ["O", "1a", 0.0009, 0.5258, 0.7486], ["O", "1a", 0.0077, 0.4795, 0.2538], ["O", "1a", 0.0436, 0.7697, 0.5039], ["O", "1a", 0.0922, 0.8396, 0.084], ["O", "1a", 0.1709, 0.0074, 0.9196], ["O", "1a", 0.1756, 0.0885, 0.255], ["O", "1a", 0.1755, 0.1994, 0.7428], ["O", "1a", 0.2048, 0.1983, 0.5082], ["O", "1a", 0.2265, 0.4622, 0.4958], ["O", "1a", 0.2312, 0.4787, 0.7439], ["O", "1a", 0.2325, 0.4971, 0.0002], ["O", "1a", 0.2407, 0.4457, 0.2579], ["O", "1a", 0.2457, 0.2525, 0.0832], ["O", "1a", 0.2607, 0.7227, 0.4917], ["O", "1a", 0.2709, 0.7125, 0.2519], ["O", "1a", 0.2778, 0.7786, 0.006], ["O", "1a", 0.279, 0.7568, 0.7466], ["O", "1a", 0.3058, 0.022, 0.7478], ["O", "1a", 0.3152, 0.0048, 0.5051], ["O", "1a", 0.4584, 0.0208, 0.2623], ["O", "1a", 0.4657, 0.4451, 0.7507], ["O", "1a", 0.4921, 0.269, 0.9966], ["O", "1a", 0.4982, 0.6936, 0.4954], ["O", "1a", 0.5058, 0.3086, 0.507], ["O", "1a", 0.5149, 0.7348, 0.0021], ["O", "1a", 0.5381, 0.5559, 0.2498], ["O", "1a", 0.545, 0.9804, 0.7377], ["O", "1a", 0.6896, 0.997, 0.4959], ["O", "1a", 0.6973, 0.9791, 0.2523], ["O", "1a", 0.728, 0.2453, 0.2514], ["O", "1a", 0.7294, 0.2231, 0.9942], ["O", "1a", 0.7353, 0.2877, 0.7489], ["O", "1a", 0.7427, 0.2788, 0.5026], ["O", "1a", 0.7595, 0.7526, 0.9203], ["O", "1a", 0.764, 0.5667, 0.741], ["O", "1a", 0.7757, 0.5062, 0.9963], ["O", "1a", 0.7769, 0.5273, 0.2535], ["O", "1a", 0.7766, 0.541, 0.4988], ["O", "1a", 0.7989, 0.8062, 0.49], ["O", "1a", 0.8285, 0.8041, 0.2585], ["O", "1a", 0.8337, 0.9152, 0.7461], ["O", "1a", 0.8404, 0, 0.086], ["O", "1a", 0.9147, 0.1617, 0.9162], ["O", "1a", 0.9625, 0.2334, 0.4985]], "relaxed_in": "r²SCAN+U (U = 2.7 eV on Mo)", "starting_structure": "a calculated one from the Materials Cloud three-dimensional crystals database, as copied in the data set Massive Atomic Diversity"}, "ground_state": {"method": "r²SCAN+U", "program": "our DFT code", "energy_above_hull_meV_per_atom": 3, "magnetic_order": "ferrimagnetic"}, "notes_on_the_results": {"notes": ["The remaining notes are on the crystal's structure and ground state.", "The crystal's relaxation began in space group R-3 with 61 atoms in the primitive cell, and didn't keep that symmetry.", "The electrons with a U may settle in several states, and this is the lowest that a search found in this cell."]}, "run_times": {"this_property": ["Our DFT code, r²SCAN+U single point with density of states (61 atoms, 4×4×4 k-mesh, 294-point k-mesh for the density of states, spin-polarised): 22 min on 32 vCPUs (AMD EPYC)."]}}